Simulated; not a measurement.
{"formula": "Al4C3", "space_group": "R-3m", "property": "shifts of the vibrations at Γ with pressure", "method": {"name": "harmonic modes at Γ, from force constants by perturbation theory in r²SCAN, in cells with 2% less and more volume, with the shape and atoms relaxed", "program": "The DFT code, with our own scripts for the modes and their slopes", "known_error": "In our tests on 14 insulators without moments, half of 62 measured slopes, all under 10 cm⁻¹ per GPa, were met within 0.4, and nine in ten within 1.1."}, "notes": ["A Grüneisen parameter is −d ln ν/d ln V, and a slope is that times the frequency over the bulk modulus, both at zero pressure and 0 K.", "Polar modes are taken at their transverse frequencies.", "In our tests, two codes' Grüneisen parameters differed by up to 0.15 for lines above 170 cm⁻¹, and mostly by up to 0.4 for those from 90 to 150, and none under 90 was compared.", "The remaining notes are on the crystal's structure and ground state.", "The gap in r²SCAN is typically 20 to 30% too narrow, by our tests."], "values": {"highest_mode_slope_cm-1_per_GPa": 5.9, "highest_mode_gruneisen_parameter": 1.14, "least_gruneisen_parameter_of_modes_from_50_cm-1": -0.07, "modes": [{"frequency_cm-1": 179, "symmetry": "Eu", "allowed_in": "infrared", "gruneisen_parameter": -0.07, "slope_cm-1_per_GPa": -0.1, "kinetic_energy_and_motion": "Al 79%, C 21%"}, {"frequency_cm-1": 259, "symmetry": "Eg", "allowed_in": "Raman", "gruneisen_parameter": 1.44, "slope_cm-1_per_GPa": 2.2, "kinetic_energy_and_motion": "Al 88%"}, {"frequency_cm-1": 297, "symmetry": "Eg", "allowed_in": "Raman", "gruneisen_parameter": 0.91, "slope_cm-1_per_GPa": 1.6, "kinetic_energy_and_motion": "Al 83%, C 17%"}, {"frequency_cm-1": 355, "symmetry": "A1g", "allowed_in": "Raman", "gruneisen_parameter": 1.65, "slope_cm-1_per_GPa": 3.4, "kinetic_energy_and_motion": "Al 95%"}, {"frequency_cm-1": 501, "symmetry": "A1g", "allowed_in": "Raman", "gruneisen_parameter": 0.77, "slope_cm-1_per_GPa": 2.2, "kinetic_energy_and_motion": "Al 82%, C 18%"}, {"frequency_cm-1": 569, "symmetry": "A2u", "allowed_in": "infrared", "gruneisen_parameter": 1.36, "slope_cm-1_per_GPa": 4.5, "kinetic_energy_and_motion": "C 51%, Al 49%; stretches Al–C"}, {"frequency_cm-1": 731, "symmetry": "Eg", "allowed_in": "Raman", "gruneisen_parameter": 1.39, "slope_cm-1_per_GPa": 5.9, "kinetic_energy_and_motion": "C 71%, Al 29%; stretches Al–C"}, {"frequency_cm-1": 733, "symmetry": "A2u", "allowed_in": "infrared", "gruneisen_parameter": 1.26, "slope_cm-1_per_GPa": 5.4, "kinetic_energy_and_motion": "C 90%; stretches Al–C"}, {"frequency_cm-1": 739, "symmetry": "Eu", "allowed_in": "infrared", "gruneisen_parameter": 1.33, "slope_cm-1_per_GPa": 5.7, "kinetic_energy_and_motion": "C 70%, Al 30%; stretches Al–C"}, {"frequency_cm-1": 883, "symmetry": "A1g", "allowed_in": "Raman", "gruneisen_parameter": 1.14, "slope_cm-1_per_GPa": 5.9, "kinetic_energy_and_motion": "C 77%, Al 23%; stretches Al–C"}], "other_modes_as_cm-1_and_gruneisen_parameter": [[339, 1.0], [428, 2.75]], "bulk_modulus_GPa": 171, "percent_change_of_axes_for_1_percent_of_volume": {"a": 0.33, "c": 0.35}}, "measured": ["The measured highest Raman-active phonon that isn't an LO mode is 864 cm⁻¹, the highest of six Raman-active modes, at room temperature, by Raman spectroscopy, on a powder (Kennedy et al., Green Chemistry, 2015).", "A measured frequency includes anharmonicity, which a harmonic one leaves out, and a mode that the measurement doesn't see can lie higher.", "Measured: bulk modulus 233 GPa."], "structure": {"cell": {"a": 3.337, "c": 24.948}, "sites": [["Al", "6c", 0, 0, 0.1301], ["Al", "6c", 0, 0, 0.2935], ["C", "3a", 0, 0, 0], ["C", "6c", 0, 0, 0.2168]], "relaxed_in": "r²SCAN", "starting_structure": "a measured one from the Crystallography Open Database"}, "ground_state": {"method": "r²SCAN", "program": "dft", "energy_above_hull_meV_per_atom": 0, "magnetic_order": "none"}, "notes_on_the_results": {"notes": ["A separate calculation of its harmonic spectrum, by frozen waves, found no imaginary mode at its own wavevectors."]}, "run_times": {"this_property": ["r²SCAN relaxation in a fixed cell, 5 runs (7 atoms, 578 k-points): from 9 s (1 step) to 20 s (5 steps) on 4 vCPUs (AMD EPYC), summing to 68 s.", "r²SCAN DFPT Γ-point phonons with their ground state, 3 runs (7 atoms, 256 k-points): 31 to 35 s each on 16 vCPUs (AMD EPYC), summing to 98 s.", "Together these used 31 vCPU-minutes."]}}